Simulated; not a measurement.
{"formula": "Ta2O5", "space_group": "Cm", "property": "lattice thermal conductivity", "of": {"temperature_K": 600}, "method": {"name": "the phonons' Boltzmann equation with three-phonon, four-phonon and isotope scattering, and wave-like tunnelling between branches, on forces from r²SCAN", "program": "The DFT code, phono3py 4.13 and FourPhonon 1.3, with our own scripts for the force constants", "known_error": "In our test of r²SCAN near 300 K on 7 crystals with such strongly damped phonons, it was typically a factor of 1.4 from the measured value, and mostly too low."}, "notes": ["The conductivity is a mean over directions, for the perfect lattice as it is at 0 K, whether or not that survives to this temperature.", "The force constants were fitted to the forces in 142 randomly displaced supercells, with Born charges found by perturbation theory with r²SCAN.", "The strongest bonds set the cubic forces' share, which says little of a loosely held atom.", "The carriers' medians are weighted by the heat that each mode carries, and that of the free path needn't be the product of the other two. These medians follow whichever modes still carry the heat, so more scattering can raise them.", "Branches are counted from the lowest at each wavevector.", "The phonons' mesh has 294 wavevectors, and a listed mode's share of the heat is that of all its equivalent wavevectors together. The modes nearest Γ also stand for the longer waves that the mesh misses, so their shares, and those of the lowest frequencies, depend on the mesh.", "Tunnelling between branches is in the conductivity, and is left out of the shares of the heat and of the medians.", "An element's sites are numbered in the order in which the structure lists them.", "Wavevectors q are in the reciprocal axes of the conventional cell.", "The values leave out spin–orbit coupling.", "The remaining notes are on the crystal's structure and ground state.", "In a wide-gap oxide of Ti, V, Nb, Ta, Mo or W, the gap in r²SCAN is typically 0 to 15% below the measured edge of absorption, by our tests."], "caution": "Some of these results are doubtful; see the notes after them.", "structure": {"cell": {"a": 12.646, "b": 6.989, "c": 7.149, "beta": 121.84}, "sites": [["Ta", "2a", 0, 0, 0], ["Ta", "2a", 0.0483, 0, 0.5536], ["Ta", "2a", 0.4796, 0, 0.4523], ["Ta", "2a", 0.5438, 0, 0.0457], ["Ta", "4b", 0.2739, 0.2641, 0.0405], ["O", "2a", 0.0739, 0, 0.3191], ["O", "2a", 0.3158, 0, 0.161], ["O", "2a", 0.5091, 0, 0.7393], ["O", "2a", 0.5946, 0, 0.3662], ["O", "2a", 0.7285, 0, 0.1449], ["O", "2a", 0.8262, 0, 0.9457], ["O", "2a", 0.9562, 0, 0.7042], ["O", "4b", 0.1249, 0.208, 0.0603], ["O", "4b", 0.165, 0.1949, 0.737], ["O", "4b", 0.4238, 0.2005, 0.9943], ["O", "4b", 0.4255, 0.269, 0.3751]], "relaxed_in": "r²SCAN", "starting_structure": "a calculated one from the Materials Project"}, "values": {"conductivity_W_per_m_K": 1.8, "conductivity_by_axis_W_per_m_K": {"a": 1.8, "b": 1.5, "c": 2.3}, "principal_conductivities_W_per_m_K": [1.5, 1.5, 2.3], "isotopically_pure_conductivity_W_per_m_K": 1.8, "conductivity_in_100_nm_grains_W_per_m_K": 1.6, "conductivity_by_axis_within_one_100_nm_grain_W_per_m_K": {"a": 1.7, "b": 1.4, "c": 2.1}, "frequency_below_which_heat_is_carried_in_100_nm_grains_cm-1": {"50%": 62, "90%": 566}, "percent_of_heat_by_the_lowest_three_branches_in_100_nm_grains": 54, "lattice_thermal_diffusivity_mm2_per_s": 0.59, "isochoric_heat_capacity_MJ_per_m3_K": 2.95, "heat_carriers": {"median_free_path_nm": 6.4, "median_speed_km_per_s": 2.5, "median_lifetime_ps": 2.4, "percent_of_heat_capacity_that_carries_half_the_heat": 0.72}, "frequency_below_which_heat_is_carried_cm-1": {"50%": 61, "90%": 473}, "percent_of_heat_by_frequency_cm-1": {"0 to 100": 72, "100 to 200": 10, "200 to 300": 4, "300 to 400": 3, "400 to 500": 1, "500 to 600": 2, "600 to 700": 2, "700 to 800": 4, "over 800": 2}, "percent_of_heat_by_branch": {"1": 14, "2": 24, "3": 20, "4": 6, "5": 4, "6": 3, "7 to 63": 28}, "modes_that_carry_the_most_heat": [{"branch": 3, "at": "q = (0, 0, 1/7)", "equivalent_wavevectors": 2, "frequency_cm-1": 46, "speed_km_per_s": 5.6, "lifetime_ps": 7.8, "percent_of_heat": 5.2}, {"branch": 3, "at": "q = (1/3, 0, −1/7)", "equivalent_wavevectors": 2, "frequency_cm-1": 56, "speed_km_per_s": 5.8, "lifetime_ps": 5.8, "percent_of_heat": 4.9}, {"branch": 2, "at": "q = (0, 0, 1/7)", "equivalent_wavevectors": 2, "frequency_cm-1": 22, "speed_km_per_s": 2.6, "lifetime_ps": 20, "percent_of_heat": 2.8}, {"branch": 1, "at": "q = (0, 0, 1/7)", "equivalent_wavevectors": 2, "frequency_cm-1": 22, "speed_km_per_s": 2.3, "lifetime_ps": 19, "percent_of_heat": 2.2}, {"branch": 1, "at": "q = (1/3, 1/7, −1/7)", "equivalent_wavevectors": 4, "frequency_cm-1": 32, "speed_km_per_s": 2.6, "lifetime_ps": 8.1, "percent_of_heat": 2.1}, {"branch": 3, "at": "q = (1/3, 0, 0)", "equivalent_wavevectors": 2, "frequency_cm-1": 52, "speed_km_per_s": 4.5, "lifetime_ps": 4.3, "percent_of_heat": 2.0}, {"branch": 3, "at": "q = (0, 1/7, 1/7)", "equivalent_wavevectors": 4, "frequency_cm-1": 52, "speed_km_per_s": 4.2, "lifetime_ps": 3.0, "percent_of_heat": 1.9}, {"branch": 2, "at": "q = (1/3, 0, −1/7)", "equivalent_wavevectors": 2, "frequency_cm-1": 28, "speed_km_per_s": 2.4, "lifetime_ps": 12, "percent_of_heat": 1.8}], "heat_capacity_weighted_anharmonic_linewidth_percent_of_frequency": 6.9, "cubic_forces_at_classical_thermal_displacements_percent_of_harmonic": 18, "four_phonon_percent_of_heat_carrying_phonons_scattering": 14, "tunnelling_percent_of_conductivity": 50}, "ground_state": {"method": "r²SCAN", "program": "dft", "energy_above_hull_meV_per_atom": 56, "magnetic_order": "none"}, "notes_on_the_results": {"notes": ["The direction of the lowest principal value lies along b.", "The conductivity would be 9% higher without four-phonon scattering, and unchanged in the relaxation-time approximation.", "Our own correction for the longest sound waves, which phono3py's mesh samples poorly, gives 8% of the conductivity.", "The grains' walls are taken to scatter every phonon. The conductivity in grains includes 0.87 W/(m K) of tunnelling, which was calculated again with the walls' scattering added to the modes' widths. The values by axis within one grain include tunnelling.", "Tunnelling isn't calculated again for the mean values without four-phonon scattering and with one isotope of each element, but is held at 0.87 W/(m K).", "By the fitted force constants, the lowest optical mode at Γ is 71 cm⁻¹, with 92% of its kinetic energy on Ta (38% on Ta2 and 27% on Ta5); and the lowest mode of the waves that double the cell, at q = (1, 0, 1/2), is 34 cm⁻¹, with 84% of its kinetic energy on Ta (37% on Ta5 and 29% on Ta2) and 16% on O. Under 40 cm⁻¹ the fit can be off by tens of cm⁻¹, and can hide a weak instability. A mode can be low because its atoms are heavy, so these shares needn't show which atom is held most loosely.", "At 600 K its phonons are strongly damped. Heat then also shifts their frequencies, which is left out, and can change the value by a third or more.", "A separate calculation of its harmonic spectrum, by frozen waves, found no imaginary mode at its own wavevectors.", "The remaining notes are on the crystal's structure and ground state.", "The crystal lies 56 meV per atom above another structure of this formula, one built by analogy with a form of Nb₂O₅, in space group C2/c.", "Another structure of this formula, one from the Materials Project in space group C2/m, lies 42 meV per atom below the crystal."]}, "run_times": {"this_property": ["Drawing of randomly displaced supercells: 4 s on 4 vCPUs (AMD EPYC).", "r²SCAN single point, 96 runs: from 8 s (105 atoms, 2 k-points) to 61 s (84 atoms, 4 k-points) on 16 vCPUs (AMD EPYC), summing to 26 min.", "r²SCAN single point, 50 runs: from 21 s (63 atoms, 4 k-points) to 34 s (84 atoms, 2 k-points) on 4 vCPUs (AMD EPYC), summing to 21 min.", "r²SCAN DFPT permittivity and Born charges with their ground state (21 atoms, 48 k-points, further k-points of its own for the field's response): 20 s on 16 vCPUs (AMD EPYC).", "phono3py and FourPhonon, phonon Boltzmann transport with three-phonon scattering and randomly sampled four-phonon processes, after a fit of force constants to given forces (21 atoms, 294 three-phonon q-points): 15 min on 16 vCPUs (AMD EPYC).", "Together these used 13 vCPU-hours."]}}